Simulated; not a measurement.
{"formula": "Ni3Pd2Se8", "space_group": "C2/m", "property": "relaxed structure and formation energy", "method": {"name": "r²SCAN", "program": "dft", "known_error": "On compounds other than oxides and halides in our tests, it missed measured formation enthalpies by 0.06 eV per atom and volumes by 1.6% on average. Its competing phases and elements may have used any of our builds. Put on one zero, their energies agreed within 0.13 meV per atom in nine of ten, but about one magnetic run in fifty ended in another state."}, "notes": ["A learned potential took the relaxation's first steps, and DFT finished it. No distortion of lower symmetry was looked for, except any that an order of spins or orbitals brings, so the crystal may be unstable against one.", "The hull is built from a list of measured and predicted phases of these elements, in the same method. Most of those were relaxed by a learned potential and then loosely by DFT, which in a few left the potential's cell as it was.", "In our tests the cohesive energies of 22 transition metals missed by 0.4 eV per atom on average, and a compound carries its elements' errors in proportion.", "The states at the Fermi level are averaged over about 0.1 eV.", "A label such as Ni1 counts that element's sites, in the structure's order.", "The formation energy is relative to ferromagnetic fcc Ni, fcc Pd (ferromagnetic in r²SCAN, unlike the real metal; the moments lower that metal by about 10 meV per Pd atom) and trigonal Se.", "Our list of phases has no other structure of this formula, so none was compared."], "values": {"formation_energy_eV_per_atom": -0.281, "energy_above_hull_meV_per_atom": 68, "cohesive_energy_eV_per_atom": 3.54, "band_gap_eV": 0.0, "states_at_fermi_level_per_eV_per_atom": 0.48, "unenhanced_sommerfeld_coefficient_mJ_per_K2_per_mol_of_atoms": 1.14, "density_g_per_cm3": 6.85, "volume_Å3_per_atom": 19.04, "magnetic_order": "none", "dimensions_of_bonding": 3, "is_polar": false, "nearest_neighbours_Å": {"Ni–Se": 2.39, "Pd–Se": 2.5}, "neighbours": {"Ni1": "6 Se (4 at 2.39 and 2 at 2.48 Å) [NiSe₆ octahedron, angles 80 to 100°]", "Ni2": "6 Se (2 at 2.39, 2 at 2.40 and 2 at 2.42 Å) [NiSe₆ octahedron, angles 81 to 97°]", "Pd": "6 Se (4 at 2.50, 1 at 2.58 and 1 at 3.47 Å) and 1 Ni at 3.13 Å [PdSe₅ square pyramid; 1 more Se at 3.92 Å]", "Se1": "3 Ni (2 at 2.42 and 1 at 2.48 Å) and 1 Pd at 3.47 Å", "Se2": "2 Ni at 2.39 Å and 1 Pd at 2.58 Å", "Se3": "2 Ni at 2.39 and 2.40 Å and 2 Pd at 2.50 Å"}, "shortest_distances_of_other_pairs_Å": {"Ni–Ni": 3.57, "Pd–Pd": 3.78}, "lowest_mixture_of_other_formulas": [{"formula": "Ni3Se4", "space_group": "Fd-3m", "share_of_atoms": 0.538, "formation_energy_eV_per_atom": -0.368, "structure_is_from": "the Materials Project"}, {"formula": "PdSe2", "space_group": "Pbca", "share_of_atoms": 0.462, "formation_energy_eV_per_atom": -0.325, "structure_is_from": "the Materials Project"}], "energy_above_that_mixture_meV_per_atom": 68}, "structure": {"cell": {"a": 10.741, "b": 7.208, "c": 6.464, "beta": 98.38}, "sites": [["Ni", "2a", 0, 0, 0], ["Ni", "4h", 0, 0.2473, 0.5], ["Pd", "4i", 0.2846, 0, 0.9425], ["Se", "4i", 0.1161, 0, 0.3617], ["Se", "4i", 0.376, 0, 0.5955], ["Se", "8j", 0.1148, 0.2347, 0.8471]], "relaxed_in": "r²SCAN", "before_relaxation": {"source": "a calculated one from the Alexandria database", "space_group": "C2/m", "cell": {"a": 10.539, "b": 7.402, "c": 6.425, "beta": 94.94}, "sites": [["Ni", "2a", 0, 0, 0], ["Ni", "4h", 0, 0.2493, 0.5], ["Pd", "4i", 0.2795, 0, 0.9562], ["Se", "4i", 0.1179, 0, 0.356], ["Se", "4i", 0.3738, 0, 0.6016], ["Se", "8j", 0.1149, 0.2373, 0.8421]]}}, "notes_on_the_results": {"notes": ["Through its 6 Se, Ni1 shares faces with 2 Pd, edges with 4 Ni, and corners with 4 Pd. Through its 6 Se, Ni2 shares edges with 4 Ni, and corners with 8 Pd. Through its 6 Se, Pd shares a face with 1 Ni, edges with 2 Pd, and corners with 10 Ni.", "No lower state came from starting with parallel or opposed spins."]}, "run_times": {"relaxation_and_ground_state": ["The learned potential PET-OMat, first guess at the structure, which DFT may not use (13 atoms): 8 s on 4 vCPUs (AMD EPYC).", "r²SCAN single point, 2 runs (13 atoms): 28 s (180 k-points, light settings) and 40 s (48 k-points, spin-polarised) on 4 vCPUs (Intel Xeon).", "r²SCAN single point, 10 runs: from 8 s (13 atoms, 6×6×6 k-mesh, light settings) to 51 s (26 atoms, 108 k-points, spin-polarised, light settings) on 16 vCPUs, summing to 3.5 min.", "r²SCAN relaxation (13 atoms, 160 k-points, 9 steps): 22 s on 16 vCPUs (AMD EPYC).", "r²SCAN single point with band energies (13 atoms, 180 k-points, bands at 253 k-points): 28 s on 16 vCPUs (Intel Xeon).", "Together these used 74 vCPU-minutes."]}}